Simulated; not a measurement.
{"formula": "Ta3SiN4", "space_group": "Pm-3m", "property": "orbital make-up of the electronic states", "method": {"name": "r²SCAN, with Löwdin's projections of the states", "program": "our DFT code", "known_error": "In our tests on 61 crystals, our DFT code and VASP agreed within 0.05 eV on a centre and 1 point on a share nine times in ten, but another choice of orbitals often changes a share by 10 to 60% of itself, and typically moves a centre by 0.1 eV, or by 0.3 for an early metal's d and 0.7 for a metal's p."}, "notes": ["Our DFT code projects the states on free atoms' orbitals, made orthogonal by Löwdin's method, and our own script averages over energy, so counts and shares are approximate.", "A shell's centre is the mean energy of the middle 80% of its filled states, over all its element's atoms, and its marks are the means around their 10% and 90% points. Its count includes its share of the bonds, so a formally empty shell has one too.", "What a shell has below the lowest energy that is counted, as in the 2s bands of N, O and F, is left out, so its count can be short.", "Energies are from the Fermi level, and states are counted down to −12 eV. A shell may have gaps between its marks, so its centre is a mean and needn't be a level. Weight in a distant band can pull a mark far out, and the centre too.", "Densities of states are of both spins, and are converged to about 5%, except beside narrow peaks and in dips. Those at the Fermi level are averaged over about 0.1 eV, so beside a steep edge they take in its tail.", "The rest of the states lies in shells that aren't named, such as most elements' outer s, or in no orbital, as between the atoms. Most metals' empty p shells aren't projected on, so their neighbours' counts and shares take in part of that weight.", "These states are calculated without spin–orbit coupling, which would split Ta 5d."], "structure": {"cell": {"a": 4.391}, "sites": [["Ta", "3c", 0, 0.5, 0.5], ["Si", "1a", 0, 0, 0], ["N", "1b", 0.5, 0.5, 0.5], ["N", "3d", 0.5, 0, 0]], "relaxed_in": "r²SCAN", "starting_structure": "an ordered model of a disordered alloy, made by putting other elements into a structure from the Materials Project or the Crystallography Open Database and relaxing it with the learned potential PET-OMat"}, "values": {"filled_shells": {"Ta 5d": {"electrons_per_atom": 3.3, "centre_eV": -4.63, "lower_mark_eV": -8.7, "upper_mark_eV": -0.5}, "Si 3p": {"electrons_per_atom": 1.2, "centre_eV": -7.18, "lower_mark_eV": -9.5, "upper_mark_eV": -1.4}, "N 2p": {"electrons_per_atom": 4.1, "centre_eV": -6.74, "lower_mark_eV": -9.1, "upper_mark_eV": -4.0}}, "states_at_the_fermi_level_per_eV_per_atom": 0.37, "mean_states_per_eV_per_atom_in_ranges_from_the_fermi_level": {"−1.5 to 0 eV": 0.35, "−0.3 to 0 eV": 0.36, "0 to 0.3 eV": 0.38, "0 to 1.5 eV": 0.45}, "shares_at_the_fermi_level_percent": {"Ta 5d": 76, "N 2p": 15, "Si 3p": 1, "the rest": 8}, "states_at_the_fermi_level_per_eV_per_atom_of_its_element": {"Ta 5d": 0.75, "Si 3p": 0.044, "N 2p": 0.11}}, "ground_state": {"method": "r²SCAN", "program": "our DFT code", "energy_above_hull_meV_per_atom": 782, "magnetic_order": "none"}, "notes_on_the_results": {"notes": ["Within 1.5 eV of the Fermi level the density of states, per eV and atom and averaged over about 0.1 eV, is highest (0.62) at +1.05 eV. Within 1.5 eV of the Fermi level it is lowest (0.25) at the lower end of that range."]}, "run_times": {"this_property": ["Our DFT code, r²SCAN single point with density of states (8 atoms, 8×8×8 k-mesh, 15×15×15 k-mesh for the density of states): 11 s on 4 vCPUs (AMD EPYC)."]}}